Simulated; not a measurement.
{"material": "amorphous Ta₀.₇Sc₀.₃O₂.₂ on 4H-SiC", "family": "amorphous insulators on GaN and silicon carbide", "design": {"channel": "4H-SiC", "host": "Ta", "guest": "Sc", "share": 0.3, "nitrogen": 0}, "what": "one periodic stack of amorphous Ta₀.₇Sc₀.₃O₂.₂ and 4H-SiC(0001), with two interfaces", "formula": "Sc9Ta21C120H24O78Si120", "method": "Quenched from the melt with the learned potential PET-MAD, and partly relaxed in r²SCAN with the channel's inner planes held. The barriers use this stack's line-up, HSE06 edges for the channel, and dielectric-dependent PBE0 edges for the vibrating glass. The channel is two mirrored halves, whose backs are capped with hydrogen and face each other across a gap.", "check_against_measurements": {"summary": "Barriers for holes were compared with 18 photoemission values from three groups, mostly of simple oxides on GaN. A change of insulator within one group's values was 0.63 eV off, against 1.03 eV for predicting no change, but among the metal oxides alone it was hardly better than predicting no change. Barriers for electrons failed the same check (1.6 eV off, no better than no change), and oxynitrides, the interface's own dipole and the other properties are unchecked.", "properties": {"barrier for holes": {"bar": "missed, with an error in a change of 0.63 eV, where 0.5 was allowed and predicting no change gives 1.03", "least_change_taken_as_resolved": "0.65 eV"}}, "failed": {"barrier for electrons": "an error in a change of 1.63 eV, against a bar of 0.50 and 1.60 for predicting no change"}}, "known_limit": "Against 12 measured cases on GaN and SiC, ten of this method's conduction edges were within about 0.8 eV, as often high as low. MgO's was about 3 eV too low, and that of an oxide of Al and Ti 1.5 eV too high. So a change in the barrier for electrons between insulators was no better than predicting none.", "caveats": ["By our own rule, a cell is partly crystallised if its cations' strongest Bragg peak is over half a perfect crystal's. Glassy ones have 0.15 to 0.4 of it, and some lie between.", "The hybrid's gaps of these glasses can miss those of real films by about 2 eV either way. Silica's is 9.9 eV against a measured 8.9 (Afanas'ev and Stesmans, 2000), and MgO's barriers on GaN are 2.3 eV for holes and 0.1 for electrons, against a measured 1.2 and 2.8 (Supardan and colleagues, 2019)."], "quench_ps": 13.8, "partly_crystallised": false, "strongest_bragg_peak_of_the_cations": 0.291, "barriers_ev": {"electrons": 0.685, "holes": 2.009}, "r2scan_gap_at_one_k_point_ev": 2.692, "largest_force_left_ev_angstrom": 0.069, "structure_from_learned_potential": {"lattice_angstrom": [[9.228, 5.328, 0.0], [-9.228, 5.328, 0.0], [0.0, 0.0, 45.615]], "sites_fractional": [["Si", 0.0049, 0.5025, 0.6023], ["Si", 0.1648, 0.8329, 0.6004], ["Si", 0.0023, 0.0039, 0.5989], ["Si", 0.1701, 0.3358, 0.6015], ["Si", 0.3378, 0.6728, 0.6021], ["Si", 0.3344, 0.169, 0.6002], ["Si", 0.5044, 0.5047, 0.6001], ["Si", 0.6722, 0.8377, 0.5995], ["Si", 0.5053, 0.0023, 0.6021], ["Si", 0.6696, 0.3335, 0.6008], ["Si", 0.8346, 0.6705, 0.601], ["Si", 0.8352, 0.1678, 0.5992], ["C", 0.1692, 0.6689, 0.5874], ["C", 0.3358, 0.0009, 0.5884], ["C", 0.1694, 0.1702, 0.5864], ["C", 0.3352, 0.5031, 0.588], ["C", 0.504, 0.837, 0.5871], ["C", 0.5026, 0.3354, 0.5874], ["C", 0.6694, 0.6698, 0.5861], ["C", 0.8364, 0.003, 0.5856], ["C", 0.6682, 0.1675, 0.5866], ["C", 0.8366, 0.5028, 0.5883], ["C", 0.0009, 0.8358, 0.5866], ["C", 0.0033, 0.3354, 0.5874], ["Si", 0.167, 0.6668, 0.546], ["Si", 0.3339, 0.9999, 0.5461], ["Si", 0.167, 0.1676, 0.5453], ["Si", 0.3334, 0.5006, 0.5461], ["Si", 0.5004, 0.834, 0.5458], ["Si", 0.5005, 0.3337, 0.5457], ["Si", 0.667, 0.6671, 0.5453], ["Si", 0.8336, 0.0004, 0.5449], ["Si", 0.6666, 0.1664, 0.5455], ["Si", 0.834, 0.5005, 0.5462], ["Si", 0.9998, 0.8333, 0.5454], ["Si", 0.0008, 0.3339, 0.5458], ["C", 0.1667, 0.5, 0.5319], ["C", 0.3333, 0.8333, 0.5319], ["C", 0.1667, 1.0, 0.5319], ["C", 0.3333, 0.3333, 0.5319], ["C", 0.5, 0.6667, 0.5319], ["C", 0.5, 0.1667, 0.5319], ["C", 0.6667, 0.5, 0.5319], ["C", 0.8333, 0.8333, 0.5319], ["C", 0.6667, 1.0, 0.5319], ["C", 0.8333, 0.3333, 0.5319], ["C", 0.0, 0.6667, 0.5319], ["C", 0.0, 0.1667, 0.5319], ["Si", 0.1667, 0.5, 0.4904], ["Si", 0.3333, 0.8333, 0.4904], ["Si", 0.1667, 1.0, 0.4904], ["Si", 0.3333, 0.3333, 0.4904], ["Si", 0.5, 0.6667, 0.4904], ["Si", 0.5, 0.1667, 0.4904], ["Si", 0.6667, 0.5, 0.4904], ["Si", 0.8333, 0.8333, 0.4904], ["Si", 0.6667, 1.0, 0.4904], ["Si", 0.8333, 0.3333, 0.4904], ["Si", 0.0, 0.6667, 0.4904], ["Si", 0.0, 0.1667, 0.4904], ["C", 0.1667, 0.6667, 0.4765], ["C", 0.3333, 0.0, 0.4765], ["C", 0.1667, 0.1667, 0.4765], ["C", 0.3333, 0.5, 0.4765], ["C", 0.5, 0.8333, 0.4765], ["C", 0.5, 0.3333, 0.4765], ["C", 0.6667, 0.6667, 0.4765], ["C", 0.8333, 0.0, 0.4765], ["C", 0.6667, 0.1667, 0.4765], ["C", 0.8333, 0.5, 0.4765], ["C", 0.0, 0.8333, 0.4765], ["C", 0.0, 0.3333, 0.4765], ["Si", 0.1667, 0.6667, 0.4352], ["Si", 0.3333, 0.0, 0.4352], ["Si", 0.1667, 0.1667, 0.4352], ["Si", 0.3333, 0.5, 0.4352], ["Si", 0.5, 0.8333, 0.4352], ["Si", 0.5, 0.3333, 0.4352], ["Si", 0.6667, 0.6667, 0.4352], ["Si", 0.8333, 0.0, 0.4352], ["Si", 0.6667, 0.1667, 0.4352], ["Si", 0.8333, 0.5, 0.4352], ["Si", 0.0, 0.8333, 0.4352], ["Si", 0.0, 0.3333, 0.4352], ["C", 1.0, 0.5, 0.4215], ["C", 0.1667, 0.8333, 0.4215], ["C", 0.0, 0.0, 0.4215], ["C", 0.1667, 0.3333, 0.4215], ["C", 0.3333, 0.6667, 0.4215], ["C", 0.3333, 0.1667, 0.4215], ["C", 0.5, 0.5, 0.4215], ["C", 0.6667, 0.8333, 0.4215], ["C", 0.5, 1.0, 0.4215], ["C", 0.6667, 0.3333, 0.4215], ["C", 0.8333, 0.6667, 0.4215], ["C", 0.8333, 0.1667, 0.4215], ["Si", 1.0, 0.5, 0.38], ["Si", 0.1667, 0.8333, 0.38], ["Si", 0.0, 0.0, 0.38], ["Si", 0.1667, 0.3333, 0.38], ["Si", 0.3333, 0.6667, 0.38], ["Si", 0.3333, 0.1667, 0.38], ["Si", 0.5, 0.5, 0.38], ["Si", 0.6667, 0.8333, 0.38], ["Si", 0.5, 1.0, 0.38], ["Si", 0.6667, 0.3333, 0.38], ["Si", 0.8333, 0.6667, 0.38], ["Si", 0.8333, 0.1667, 0.38], ["C", 0.1667, 0.6667, 0.3662], ["C", 0.3333, 0.0, 0.3662], ["C", 0.1667, 0.1667, 0.3662], ["C", 0.3333, 0.5, 0.3662], ["C", 0.5, 0.8333, 0.3662], ["C", 0.5, 0.3333, 0.3662], ["C", 0.6667, 0.6667, 0.3662], ["C", 0.8333, 0.0, 0.3662], ["C", 0.6667, 0.1667, 0.3662], ["C", 0.8333, 0.5, 0.3662], ["C", 0.0, 0.8333, 0.3662], ["C", 0.0, 0.3333, 0.3662], ["H", 0.1667, 0.6667, 0.3427], ["H", 0.3333, 0.0, 0.3427], ["H", 0.1667, 0.1667, 0.3427], ["H", 0.3333, 0.5, 0.3427], ["H", 0.5, 0.8333, 0.3427], ["H", 0.5, 0.3333, 0.3427], ["H", 0.6667, 0.6667, 0.3427], ["H", 0.8333, 0.0, 0.3427], ["H", 0.6667, 0.1667, 0.3427], ["H", 0.8333, 0.5, 0.3427], ["H", 0.0, 0.8333, 0.3427], ["H", 0.0, 0.3333, 0.3427], ["Si", 0.9996, 0.5011, 0.0013], ["Si", 0.1581, 0.8311, 0.9991], ["Si", 0.9969, 0.002, 0.0003], ["Si", 0.1645, 0.3331, 0.0006], ["Si", 0.3318, 0.672, 0.9995], ["Si", 0.3329, 0.1693, 0.9997], ["Si", 0.4995, 0.5016, 0.9987], ["Si", 0.6598, 0.8328, 0.9988], ["Si", 0.4989, 0.0009, 0.0002], ["Si", 0.6686, 0.3383, 0.0001], ["Si", 0.8307, 0.6703, 1.0], ["Si", 0.8319, 0.1715, 0.9985], ["C", 0.1649, 0.6689, 0.0136], ["C", 0.3293, 0.9995, 0.0123], ["C", 0.1657, 0.167, 0.0142], ["C", 0.3318, 0.5025, 0.0125], ["C", 0.4979, 0.835, 0.0143], ["C", 0.4995, 0.3346, 0.0131], ["C", 0.6646, 0.6688, 0.0136], ["C", 0.8293, 0.0022, 0.012], ["C", 0.6658, 0.1692, 0.0133], ["C", 0.8336, 0.5047, 0.014], ["C", 0.9965, 0.8357, 0.0139], ["C", 0.9983, 0.3332, 0.014], ["Si", 0.1666, 0.6673, 0.0551], ["Si", 0.3324, 0.9997, 0.0546], ["Si", 0.1666, 0.1665, 0.0553], ["Si", 0.3333, 0.5008, 0.0546], ["Si", 0.4998, 0.8334, 0.0552], ["Si", 0.4999, 0.3336, 0.0548], ["Si", 0.6663, 0.6671, 0.0549], ["Si", 0.8323, 0.0005, 0.0545], ["Si", 0.6668, 0.167, 0.0549], ["Si", 0.8332, 0.5011, 0.0553], ["Si", 0.9994, 0.8337, 0.0552], ["Si", 0.9995, 0.3328, 0.0553], ["C", 0.1667, 0.5, 0.0689], ["C", 0.3333, 0.8333, 0.0689], ["C", 0.1667, 1.0, 0.0689], ["C", 0.3333, 0.3333, 0.0689], ["C", 0.5, 0.6667, 0.0689], ["C", 0.5, 0.1667, 0.0689], ["C", 0.6667, 0.5, 0.0689], ["C", 0.8333, 0.8333, 0.0689], ["C", 0.6667, 1.0, 0.0689], ["C", 0.8333, 0.3333, 0.0689], ["C", 0.0, 0.6667, 0.0689], ["C", 0.0, 0.1667, 0.0689], ["Si", 0.1667, 0.5, 0.1104], ["Si", 0.3333, 0.8333, 0.1104], ["Si", 0.1667, 1.0, 0.1104], ["Si", 0.3333, 0.3333, 0.1104], ["Si", 0.5, 0.6667, 0.1104], ["Si", 0.5, 0.1667, 0.1104], ["Si", 0.6667, 0.5, 0.1104], ["Si", 0.8333, 0.8333, 0.1104], ["Si", 0.6667, 1.0, 0.1104], ["Si", 0.8333, 0.3333, 0.1104], ["Si", 0.0, 0.6667, 0.1104], ["Si", 0.0, 0.1667, 0.1104], ["C", 0.1667, 0.6667, 0.1242], ["C", 0.3333, 0.0, 0.1242], ["C", 0.1667, 0.1667, 0.1242], ["C", 0.3333, 0.5, 0.1242], ["C", 0.5, 0.8333, 0.1242], ["C", 0.5, 0.3333, 0.1242], ["C", 0.6667, 0.6667, 0.1242], ["C", 0.8333, 0.0, 0.1242], ["C", 0.6667, 0.1667, 0.1242], ["C", 0.8333, 0.5, 0.1242], ["C", 0.0, 0.8333, 0.1242], ["C", 0.0, 0.3333, 0.1242], ["Si", 0.1667, 0.6667, 0.1656], ["Si", 0.3333, 0.0, 0.1656], ["Si", 0.1667, 0.1667, 0.1656], ["Si", 0.3333, 0.5, 0.1656], ["Si", 0.5, 0.8333, 0.1656], ["Si", 0.5, 0.3333, 0.1656], ["Si", 0.6667, 0.6667, 0.1656], ["Si", 0.8333, 0.0, 0.1656], ["Si", 0.6667, 0.1667, 0.1656], ["Si", 0.8333, 0.5, 0.1656], ["Si", 0.0, 0.8333, 0.1656], ["Si", 0.0, 0.3333, 0.1656], ["C", 1.0, 0.5, 0.1793], ["C", 0.1667, 0.8333, 0.1793], ["C", 0.0, 0.0, 0.1793], ["C", 0.1667, 0.3333, 0.1793], ["C", 0.3333, 0.6667, 0.1793], ["C", 0.3333, 0.1667, 0.1793], ["C", 0.5, 0.5, 0.1793], ["C", 0.6667, 0.8333, 0.1793], ["C", 0.5, 1.0, 0.1793], ["C", 0.6667, 0.3333, 0.1793], ["C", 0.8333, 0.6667, 0.1793], ["C", 0.8333, 0.1667, 0.1793], ["Si", 1.0, 0.5, 0.2208], ["Si", 0.1667, 0.8333, 0.2208], ["Si", 0.0, 0.0, 0.2208], ["Si", 0.1667, 0.3333, 0.2208], ["Si", 0.3333, 0.6667, 0.2208], ["Si", 0.3333, 0.1667, 0.2208], ["Si", 0.5, 0.5, 0.2208], ["Si", 0.6667, 0.8333, 0.2208], ["Si", 0.5, 1.0, 0.2208], ["Si", 0.6667, 0.3333, 0.2208], ["Si", 0.8333, 0.6667, 0.2208], ["Si", 0.8333, 0.1667, 0.2208], ["C", 0.1667, 0.6667, 0.2346], ["C", 0.3333, 0.0, 0.2346], ["C", 0.1667, 0.1667, 0.2346], ["C", 0.3333, 0.5, 0.2346], ["C", 0.5, 0.8333, 0.2346], ["C", 0.5, 0.3333, 0.2346], ["C", 0.6667, 0.6667, 0.2346], ["C", 0.8333, 0.0, 0.2346], ["C", 0.6667, 0.1667, 0.2346], ["C", 0.8333, 0.5, 0.2346], ["C", 0.0, 0.8333, 0.2346], ["C", 0.0, 0.3333, 0.2346], ["H", 0.1667, 0.6667, 0.2581], ["H", 0.3333, 0.0, 0.2581], ["H", 0.1667, 0.1667, 0.2581], ["H", 0.3333, 0.5, 0.2581], ["H", 0.5, 0.8333, 0.2581], ["H", 0.5, 0.3333, 0.2581], ["H", 0.6667, 0.6667, 0.2581], ["H", 0.8333, 0.0, 0.2581], ["H", 0.6667, 0.1667, 0.2581], ["H", 0.8333, 0.5, 0.2581], ["H", 0.0, 0.8333, 0.2581], ["H", 0.0, 0.3333, 0.2581], ["O", 0.5385, 0.5156, 0.7982], ["Ta", 0.8308, 0.6216, 0.7353], ["Ta", 0.1221, 0.1021, 0.8191], ["O", 0.6934, 0.3508, 0.9646], ["O", 0.3485, 0.5874, 0.7573], ["O", 0.693, 0.8486, 0.6354], ["O", 0.6859, 0.7881, 0.8654], ["O", 0.5887, 0.2944, 0.844], ["Ta", 0.1173, 0.7538, 0.7917], ["O", 0.0028, 0.0102, 0.9637], ["O", 0.8351, 0.7886, 0.9133], ["O", 0.9929, 0.4865, 0.9657], ["O", 0.6678, 0.3129, 0.6363], ["O", 0.1106, 0.2484, 0.8393], ["Ta", 0.2818, 0.7203, 0.8441], ["Ta", 0.1643, 0.1628, 0.9422], ["O", 0.8786, 0.0523, 0.8787], ["Ta", 0.6645, 0.6472, 0.6633], ["O", 0.6586, 0.0912, 0.8508], ["O", 0.9308, 0.6684, 0.7715], ["O", 0.9998, 0.0163, 0.635], ["Ta", 0.8241, 0.9994, 0.7891], ["O", 0.3245, 0.876, 0.9125], ["O", 0.6732, 0.3167, 0.7927], ["Ta", 0.4994, 0.3311, 0.7918], ["O", 0.685, 0.3051, 0.91], ["O", 0.6399, 0.8225, 0.9631], ["O", 0.1529, 0.9333, 0.798], ["O", 0.3483, 0.3205, 0.6906], ["O", 0.0457, 0.7645, 0.8867], ["Sc", 0.5287, 0.3382, 0.7142], ["O", 0.949, 0.3701, 0.9024], ["Ta", 0.6731, 0.1897, 0.6666], ["O", 0.4006, 0.1738, 0.8894], ["O", 0.821, 0.8501, 0.6844], ["O", 0.5424, 0.7005, 0.6827], ["O", 0.3032, 0.7508, 0.8022], ["Sc", 0.6344, 0.6625, 0.9373], ["O", 0.1416, 0.8264, 0.6362], ["O", 0.803, 0.1567, 0.8011], ["O", 0.8351, 0.1972, 0.962], ["O", 0.785, 0.5272, 0.8694], ["Ta", 0.8549, 0.0144, 0.6628], ["Sc", 0.4845, 0.6282, 0.874], ["O", 0.3342, 0.6967, 0.9639], ["Ta", 0.2114, 0.2, 0.6659], ["O", 0.3499, 0.6916, 0.6372], ["Ta", 0.9657, 0.5466, 0.879], ["Ta", 0.289, 0.6721, 0.7302], ["O", 0.1298, 0.9795, 0.9193], ["O", 0.7085, 0.6946, 0.7386], ["O", 0.538, 0.1816, 0.6922], ["O", 0.8296, 0.1554, 0.6354], ["Ta", 0.5893, 0.3545, 0.8833], ["O", 0.5238, 0.5195, 0.6358], ["Ta", 0.1165, 0.827, 0.6769], ["Sc", 0.4591, 0.6526, 0.7956], ["O", 0.0401, 0.1157, 0.7839], ["Ta", 0.9854, 0.7718, 0.9319], ["O", 0.1843, 0.7392, 0.7516], ["Sc", 0.05, 0.4007, 0.6706], ["Sc", 0.672, 0.8453, 0.7199], ["O", 0.4719, 0.8263, 0.7193], ["Ta", 0.4516, 0.8448, 0.9356], ["O", 0.1568, 0.3108, 0.9648], ["O", 0.0701, 0.6677, 0.8305], ["O", 0.3253, 0.1768, 0.963], ["O", 0.4657, 0.8153, 0.8664], ["O", 0.8271, 0.6797, 0.6367], ["O", 0.1788, 0.5333, 0.7015], ["O", 0.5198, 0.008, 0.6384], ["O", 0.7231, 0.4277, 0.7368], ["O", 0.3307, 0.2092, 0.8125], ["O", 0.3205, 0.1734, 0.636], ["Ta", 0.7396, 0.2582, 0.8261], ["O", 0.9683, 0.6969, 0.7023], ["O", 0.6683, 0.5237, 0.6903], ["O", 0.9049, 0.3836, 0.8467], ["O", 0.3064, 0.9106, 0.8524], ["O", 0.2735, 0.8176, 0.6879], ["O", 0.8459, 0.3166, 0.6837], ["O", 0.6283, 0.9914, 0.9136], ["O", 0.4863, 0.7, 0.9154], ["Ta", 0.6677, 0.9583, 0.8761], ["O", 0.3671, 0.593, 0.8362], ["O", 0.639, 0.839, 0.7965], ["O", 0.5098, 0.5051, 0.9635], ["O", 0.4385, 0.2914, 0.7539], ["O", 0.1245, 0.8127, 0.9637], ["O", 0.4987, 0.9932, 0.9645], ["O", 0.6878, 0.0104, 0.6819], ["O", 0.1248, 0.0128, 0.8597], ["O", 0.174, 0.3301, 0.6381], ["O", 0.7996, 0.9891, 0.7486], ["Sc", 0.9066, 0.8705, 0.8687], ["O", 0.1662, 0.581, 0.8734], ["O", 0.831, 0.6836, 0.9635], ["Ta", 0.843, 0.3549, 0.9401], ["Ta", 0.255, 0.9802, 0.8851], ["O", 0.5395, 0.4928, 0.8949], ["O", 0.0187, 0.5003, 0.6375], ["O", 0.1579, 0.0141, 0.6847], ["O", 0.9093, 0.9387, 0.8239], ["Sc", 0.4604, 0.8277, 0.669], ["Sc", 0.0369, 0.2654, 0.8775], ["O", 0.0193, 0.1765, 0.6809], ["O", 0.925, 0.5706, 0.9212], ["O", 0.1649, 0.2497, 0.907]]}, "structure_after_r2scan": {"lattice_angstrom": [[9.228, 5.328, 0.0], [-9.228, 5.328, 0.0], [0.0, 0.0, 45.615]], "sites_fractional": [["Si", 0.0044, 0.5008, 0.6024], ["Si", 0.1644, 0.8308, 0.6002], ["Si", 0.0017, 0.0017, 0.599], ["Si", 0.1693, 0.3332, 0.6016], ["Si", 0.3367, 0.6704, 0.602], ["Si", 0.3334, 0.1668, 0.6003], ["Si", 0.5033, 0.502, 0.6003], ["Si", 0.6708, 0.835, 0.5994], ["Si", 0.5042, 0.0004, 0.602], ["Si", 0.6688, 0.3316, 0.601], ["Si", 0.8339, 0.6681, 0.6014], ["Si", 0.8345, 0.1661, 0.5994], ["C", 0.1686, 0.6671, 0.5873], ["C", 0.3351, 0.9993, 0.5884], ["C", 0.1686, 0.168, 0.5865], ["C", 0.3347, 0.501, 0.5881], ["C", 0.5033, 0.8351, 0.5872], ["C", 0.5019, 0.3334, 0.5876], ["C", 0.6686, 0.6675, 0.5864], ["C", 0.8356, 0.0011, 0.5858], ["C", 0.6678, 0.1661, 0.5867], ["C", 0.8358, 0.5009, 0.5885], ["C", 0.0001, 0.8337, 0.5868], ["C", 0.0026, 0.3335, 0.5877], ["Si", 0.1669, 0.6664, 0.546], ["Si", 0.3339, 0.9996, 0.5461], ["Si", 0.1669, 0.1672, 0.5453], ["Si", 0.3332, 0.5001, 0.5461], ["Si", 0.5004, 0.8337, 0.5458], ["Si", 0.5004, 0.3333, 0.5458], ["Si", 0.6669, 0.6667, 0.5454], ["Si", 0.8335, 0.0001, 0.545], ["Si", 0.6666, 0.1662, 0.5455], ["Si", 0.8339, 0.5002, 0.5463], ["Si", 0.9996, 0.8329, 0.5455], ["Si", 0.0007, 0.3336, 0.5459], ["C", 0.1667, 0.5, 0.5319], ["C", 0.3333, 0.8333, 0.5319], ["C", 0.1667, 1.0, 0.5319], ["C", 0.3333, 0.3333, 0.5319], ["C", 0.5, 0.6667, 0.5319], ["C", 0.5, 0.1667, 0.5319], ["C", 0.6667, 0.5, 0.5319], ["C", 0.8333, 0.8333, 0.5319], ["C", 0.6667, 1.0, 0.5319], ["C", 0.8333, 0.3333, 0.5319], ["C", 0.0, 0.6667, 0.5319], ["C", 0.0, 0.1667, 0.5319], ["Si", 0.1667, 0.5, 0.4904], ["Si", 0.3333, 0.8333, 0.4904], ["Si", 0.1667, 1.0, 0.4904], ["Si", 0.3333, 0.3333, 0.4904], ["Si", 0.5, 0.6667, 0.4904], ["Si", 0.5, 0.1667, 0.4904], ["Si", 0.6667, 0.5, 0.4904], ["Si", 0.8333, 0.8333, 0.4904], ["Si", 0.6667, 1.0, 0.4904], ["Si", 0.8333, 0.3333, 0.4904], ["Si", 0.0, 0.6667, 0.4904], ["Si", 0.0, 0.1667, 0.4904], ["C", 0.1667, 0.6667, 0.4765], ["C", 0.3333, 0.0, 0.4765], ["C", 0.1667, 0.1667, 0.4765], ["C", 0.3333, 0.5, 0.4765], ["C", 0.5, 0.8333, 0.4765], ["C", 0.5, 0.3333, 0.4765], ["C", 0.6667, 0.6667, 0.4765], ["C", 0.8333, 0.0, 0.4765], ["C", 0.6667, 0.1667, 0.4765], ["C", 0.8333, 0.5, 0.4765], ["C", 0.0, 0.8333, 0.4765], ["C", 0.0, 0.3333, 0.4765], ["Si", 0.1667, 0.6667, 0.4352], ["Si", 0.3333, 0.0, 0.4352], ["Si", 0.1667, 0.1667, 0.4352], ["Si", 0.3333, 0.5, 0.4352], ["Si", 0.5, 0.8333, 0.4352], ["Si", 0.5, 0.3333, 0.4352], ["Si", 0.6667, 0.6667, 0.4352], ["Si", 0.8333, 0.0, 0.4352], ["Si", 0.6667, 0.1667, 0.4352], ["Si", 0.8333, 0.5, 0.4352], ["Si", 0.0, 0.8333, 0.4352], ["Si", 0.0, 0.3333, 0.4352], ["C", 1.0, 0.5, 0.4215], ["C", 0.1667, 0.8333, 0.4215], ["C", 0.0, 0.0, 0.4215], ["C", 0.1667, 0.3333, 0.4215], ["C", 0.3333, 0.6667, 0.4215], ["C", 0.3333, 0.1667, 0.4215], ["C", 0.5, 0.5, 0.4215], ["C", 0.6667, 0.8333, 0.4215], ["C", 0.5, 1.0, 0.4215], ["C", 0.6667, 0.3333, 0.4215], ["C", 0.8333, 0.6667, 0.4215], ["C", 0.8333, 0.1667, 0.4215], ["Si", 1.0, 0.5, 0.38], ["Si", 0.1667, 0.8333, 0.38], ["Si", 0.0, 0.0, 0.38], ["Si", 0.1667, 0.3333, 0.38], ["Si", 0.3333, 0.6667, 0.38], ["Si", 0.3333, 0.1667, 0.38], ["Si", 0.5, 0.5, 0.38], ["Si", 0.6667, 0.8333, 0.38], ["Si", 0.5, 1.0, 0.38], ["Si", 0.6667, 0.3333, 0.38], ["Si", 0.8333, 0.6667, 0.38], ["Si", 0.8333, 0.1667, 0.38], ["C", 0.1667, 0.6667, 0.3662], ["C", 0.3333, 0.0, 0.3662], ["C", 0.1667, 0.1667, 0.3662], ["C", 0.3333, 0.5, 0.3662], ["C", 0.5, 0.8333, 0.3662], ["C", 0.5, 0.3333, 0.3662], ["C", 0.6667, 0.6667, 0.3662], ["C", 0.8333, 0.0, 0.3662], ["C", 0.6667, 0.1667, 0.3662], ["C", 0.8333, 0.5, 0.3662], ["C", 0.0, 0.8333, 0.3662], ["C", 0.0, 0.3333, 0.3662], ["H", 0.1667, 0.6667, 0.3427], ["H", 0.3333, 0.0, 0.3427], ["H", 0.1667, 0.1667, 0.3427], ["H", 0.3333, 0.5, 0.3427], ["H", 0.5, 0.8333, 0.3427], ["H", 0.5, 0.3333, 0.3427], ["H", 0.6667, 0.6667, 0.3427], ["H", 0.8333, 0.0, 0.3427], ["H", 0.6667, 0.1667, 0.3427], ["H", 0.8333, 0.5, 0.3427], ["H", 0.0, 0.8333, 0.3427], ["H", 0.0, 0.3333, 0.3427], ["Si", 0.9988, 0.4976, 0.0016], ["Si", 0.158, 0.828, 0.9994], ["Si", 0.9969, 0.9995, 0.0005], ["Si", 0.1639, 0.3299, 0.0004], ["Si", 0.3311, 0.6685, 0.9999], ["Si", 0.3321, 0.1667, 0.9995], ["Si", 0.4995, 0.4993, 0.9989], ["Si", 0.6595, 0.83, 0.9991], ["Si", 0.4988, 0.9982, 0.0003], ["Si", 0.6674, 0.335, 0.0004], ["Si", 0.8309, 0.6678, 0.0002], ["Si", 0.8312, 0.1682, 0.9994], ["C", 0.1642, 0.6658, 0.0138], ["C", 0.3294, 0.9975, 0.0121], ["C", 0.1654, 0.1647, 0.0143], ["C", 0.3313, 0.4996, 0.0125], ["C", 0.4975, 0.8325, 0.0145], ["C", 0.4988, 0.3322, 0.0131], ["C", 0.6646, 0.6666, 0.0136], ["C", 0.8291, 0.9993, 0.0122], ["C", 0.6648, 0.1664, 0.0136], ["C", 0.833, 0.502, 0.0141], ["C", 0.9967, 0.8337, 0.014], ["C", 0.9986, 0.3307, 0.0143], ["Si", 0.1664, 0.6667, 0.0552], ["Si", 0.3323, 0.9993, 0.0546], ["Si", 0.1666, 0.1661, 0.0553], ["Si", 0.333, 0.5001, 0.0546], ["Si", 0.4997, 0.833, 0.0553], ["Si", 0.4997, 0.333, 0.0548], ["Si", 0.6662, 0.6667, 0.0549], ["Si", 0.8322, 0.9998, 0.0546], ["Si", 0.6665, 0.1665, 0.055], ["Si", 0.8331, 0.5006, 0.0553], ["Si", 0.9994, 0.8334, 0.0552], ["Si", 0.9997, 0.3324, 0.0553], ["C", 0.1667, 0.5, 0.0689], ["C", 0.3333, 0.8333, 0.0689], ["C", 0.1667, 1.0, 0.0689], ["C", 0.3333, 0.3333, 0.0689], ["C", 0.5, 0.6667, 0.0689], ["C", 0.5, 0.1667, 0.0689], ["C", 0.6667, 0.5, 0.0689], ["C", 0.8333, 0.8333, 0.0689], ["C", 0.6667, 1.0, 0.0689], ["C", 0.8333, 0.3333, 0.0689], ["C", 0.0, 0.6667, 0.0689], ["C", 0.0, 0.1667, 0.0689], ["Si", 0.1667, 0.5, 0.1104], ["Si", 0.3333, 0.8333, 0.1104], ["Si", 0.1667, 1.0, 0.1104], ["Si", 0.3333, 0.3333, 0.1104], ["Si", 0.5, 0.6667, 0.1104], ["Si", 0.5, 0.1667, 0.1104], ["Si", 0.6667, 0.5, 0.1104], ["Si", 0.8333, 0.8333, 0.1104], ["Si", 0.6667, 1.0, 0.1104], ["Si", 0.8333, 0.3333, 0.1104], ["Si", 0.0, 0.6667, 0.1104], ["Si", 0.0, 0.1667, 0.1104], ["C", 0.1667, 0.6667, 0.1242], ["C", 0.3333, 0.0, 0.1242], ["C", 0.1667, 0.1667, 0.1242], ["C", 0.3333, 0.5, 0.1242], ["C", 0.5, 0.8333, 0.1242], ["C", 0.5, 0.3333, 0.1242], ["C", 0.6667, 0.6667, 0.1242], ["C", 0.8333, 0.0, 0.1242], ["C", 0.6667, 0.1667, 0.1242], ["C", 0.8333, 0.5, 0.1242], ["C", 0.0, 0.8333, 0.1242], ["C", 0.0, 0.3333, 0.1242], ["Si", 0.1667, 0.6667, 0.1656], ["Si", 0.3333, 0.0, 0.1656], ["Si", 0.1667, 0.1667, 0.1656], ["Si", 0.3333, 0.5, 0.1656], ["Si", 0.5, 0.8333, 0.1656], ["Si", 0.5, 0.3333, 0.1656], ["Si", 0.6667, 0.6667, 0.1656], ["Si", 0.8333, 0.0, 0.1656], ["Si", 0.6667, 0.1667, 0.1656], ["Si", 0.8333, 0.5, 0.1656], ["Si", 0.0, 0.8333, 0.1656], ["Si", 0.0, 0.3333, 0.1656], ["C", 1.0, 0.5, 0.1793], ["C", 0.1667, 0.8333, 0.1793], ["C", 0.0, 0.0, 0.1793], ["C", 0.1667, 0.3333, 0.1793], ["C", 0.3333, 0.6667, 0.1793], ["C", 0.3333, 0.1667, 0.1793], ["C", 0.5, 0.5, 0.1793], ["C", 0.6667, 0.8333, 0.1793], ["C", 0.5, 1.0, 0.1793], ["C", 0.6667, 0.3333, 0.1793], ["C", 0.8333, 0.6667, 0.1793], ["C", 0.8333, 0.1667, 0.1793], ["Si", 1.0, 0.5, 0.2208], ["Si", 0.1667, 0.8333, 0.2208], ["Si", 0.0, 0.0, 0.2208], ["Si", 0.1667, 0.3333, 0.2208], ["Si", 0.3333, 0.6667, 0.2208], ["Si", 0.3333, 0.1667, 0.2208], ["Si", 0.5, 0.5, 0.2208], ["Si", 0.6667, 0.8333, 0.2208], ["Si", 0.5, 1.0, 0.2208], ["Si", 0.6667, 0.3333, 0.2208], ["Si", 0.8333, 0.6667, 0.2208], ["Si", 0.8333, 0.1667, 0.2208], ["C", 0.1667, 0.6667, 0.2346], ["C", 0.3333, 0.0, 0.2346], ["C", 0.1667, 0.1667, 0.2346], ["C", 0.3333, 0.5, 0.2346], ["C", 0.5, 0.8333, 0.2346], ["C", 0.5, 0.3333, 0.2346], ["C", 0.6667, 0.6667, 0.2346], ["C", 0.8333, 0.0, 0.2346], ["C", 0.6667, 0.1667, 0.2346], ["C", 0.8333, 0.5, 0.2346], ["C", 0.0, 0.8333, 0.2346], ["C", 0.0, 0.3333, 0.2346], ["H", 0.1667, 0.6667, 0.2581], ["H", 0.3333, 0.0, 0.2581], ["H", 0.1667, 0.1667, 0.2581], ["H", 0.3333, 0.5, 0.2581], ["H", 0.5, 0.8333, 0.2581], ["H", 0.5, 0.3333, 0.2581], ["H", 0.6667, 0.6667, 0.2581], ["H", 0.8333, 0.0, 0.2581], ["H", 0.6667, 0.1667, 0.2581], ["H", 0.8333, 0.5, 0.2581], ["H", 0.0, 0.8333, 0.2581], ["H", 0.0, 0.3333, 0.2581], ["O", 0.5373, 0.4913, 0.797], ["Ta", 0.8208, 0.6098, 0.7344], ["Ta", 0.1221, 0.0802, 0.8191], ["O", 0.6901, 0.3443, 0.9648], ["O", 0.3508, 0.5713, 0.756], ["O", 0.6904, 0.8431, 0.6356], ["O", 0.681, 0.7716, 0.8663], ["O", 0.5938, 0.2939, 0.8424], ["Ta", 0.1113, 0.7327, 0.7905], ["O", 0.0021, 0.0053, 0.9639], ["O", 0.8396, 0.7844, 0.9134], ["O", 0.9905, 0.4796, 0.966], ["O", 0.6665, 0.3116, 0.6367], ["O", 0.111, 0.2281, 0.8386], ["Ta", 0.277, 0.6989, 0.8426], ["Ta", 0.1608, 0.1551, 0.9418], ["O", 0.8709, 0.0405, 0.8761], ["Ta", 0.6616, 0.6405, 0.6636], ["O", 0.6372, 0.073, 0.8513], ["O", 0.926, 0.6563, 0.7704], ["O", 0.9988, 0.0126, 0.6353], ["Ta", 0.8227, 0.9794, 0.7891], ["O", 0.3304, 0.8697, 0.9132], ["O", 0.6644, 0.2784, 0.7916], ["Ta", 0.4978, 0.3055, 0.7914], ["O", 0.6826, 0.2921, 0.9099], ["O", 0.6383, 0.8174, 0.9633], ["O", 0.1535, 0.9133, 0.7982], ["O", 0.3387, 0.3069, 0.6912], ["O", 0.052, 0.7492, 0.8887], ["Sc", 0.5173, 0.3244, 0.7148], ["O", 0.9487, 0.359, 0.904], ["Ta", 0.6718, 0.1864, 0.6663], ["O", 0.4025, 0.1584, 0.8875], ["O", 0.8173, 0.8435, 0.6847], ["O", 0.5392, 0.6951, 0.6826], ["O", 0.3003, 0.7303, 0.8013], ["Sc", 0.6379, 0.6579, 0.9377], ["O", 0.1434, 0.8225, 0.6361], ["O", 0.8068, 0.1336, 0.8044], ["O", 0.8327, 0.1895, 0.963], ["O", 0.7887, 0.5177, 0.87], ["Ta", 0.8493, 0.0064, 0.6626], ["Sc", 0.479, 0.611, 0.8744], ["O", 0.334, 0.6905, 0.9643], ["Ta", 0.2046, 0.1872, 0.6659], ["O", 0.3476, 0.6864, 0.6371], ["Ta", 0.9636, 0.5297, 0.8806], ["Ta", 0.2883, 0.6552, 0.7291], ["O", 0.1332, 0.971, 0.9194], ["O", 0.7065, 0.6913, 0.7394], ["O", 0.5372, 0.1759, 0.6924], ["O", 0.8281, 0.153, 0.6359], ["Ta", 0.5889, 0.3417, 0.8827], ["O", 0.5214, 0.514, 0.6362], ["Ta", 0.1113, 0.8136, 0.6765], ["Sc", 0.4592, 0.6288, 0.7947], ["O", 0.0367, 0.0884, 0.7836], ["Ta", 0.987, 0.7627, 0.932], ["O", 0.1783, 0.7126, 0.751], ["Sc", 0.0464, 0.3904, 0.6693], ["Sc", 0.6679, 0.8396, 0.7199], ["O", 0.4683, 0.8178, 0.7198], ["Ta", 0.4563, 0.8371, 0.9365], ["O", 0.1555, 0.304, 0.9646], ["O", 0.0662, 0.644, 0.8288], ["O", 0.3226, 0.1716, 0.9629], ["O", 0.4586, 0.7945, 0.8662], ["O", 0.8259, 0.676, 0.6373], ["O", 0.1806, 0.5175, 0.7004], ["O", 0.5193, 0.0048, 0.6385], ["O", 0.7074, 0.4172, 0.7387], ["O", 0.3305, 0.1877, 0.8131], ["O", 0.3196, 0.1694, 0.6362], ["Ta", 0.7346, 0.2368, 0.8266], ["O", 0.9627, 0.6851, 0.7023], ["O", 0.6627, 0.5182, 0.6916], ["O", 0.898, 0.3579, 0.849], ["O", 0.2993, 0.8868, 0.8528], ["O", 0.2678, 0.8046, 0.6883], ["O", 0.8435, 0.3113, 0.684], ["O", 0.6323, 0.9794, 0.9133], ["O", 0.4872, 0.69, 0.9157], ["Ta", 0.6593, 0.9416, 0.8754], ["O", 0.3674, 0.5748, 0.8357], ["O", 0.639, 0.8167, 0.7973], ["O", 0.5111, 0.5029, 0.9638], ["O", 0.4258, 0.2601, 0.7542], ["O", 0.1238, 0.805, 0.964], ["O", 0.5016, 0.9883, 0.9646], ["O", 0.6849, 0.0059, 0.6821], ["O", 0.1211, 0.9927, 0.8599], ["O", 0.1702, 0.323, 0.6383], ["O", 0.7931, 0.9826, 0.7491], ["Sc", 0.9005, 0.8581, 0.8681], ["O", 0.1599, 0.5589, 0.8722], ["O", 0.8311, 0.6795, 0.9637], ["Ta", 0.8396, 0.3455, 0.9411], ["Ta", 0.2548, 0.9636, 0.8851], ["O", 0.5378, 0.4774, 0.895], ["O", 0.017, 0.4981, 0.6377], ["O", 0.1542, 0.0015, 0.6844], ["O", 0.9079, 0.9164, 0.824], ["Sc", 0.4573, 0.8225, 0.6683], ["Sc", 0.0295, 0.2542, 0.8754], ["O", 0.0143, 0.1662, 0.6811], ["O", 0.9164, 0.5574, 0.9221], ["O", 0.1517, 0.2347, 0.9063]]}, "definitions": "The barrier for holes is the channel's valence edge less the insulator's, and that for electrons is the insulator's conduction edge less the channel's. By our own rule, the glass's valence edge passes over one filled level for every 20 anions, which in oxides usually puts it 0.2 to 0.7 eV under the highest, and with nitrogen can put it further. Its conduction edge passes over up to as many empty levels that are spread over fewer than ten atoms.", "run_times": ["r²SCAN and HSE06 on the channel's crystal (8 atoms): 8 s on 16 vCPUs (Intel Xeon).", "melt, quench and vibrations of the glass with PET-MAD, 6 runs (96 atoms): 1,505 to 1,688 s each on 4 vCPUs (AMD EPYC).", "r²SCAN relaxation of the glass in the DFT code, 6 runs (96 atoms): 323 to 549 s each on 16 vCPUs (Intel Xeon).", "levels of the glass in the DFT code, once with HSE06 and twice with dielectric-dependent PBE0, 6 runs (96 atoms): 288 to 812 s each on 16 vCPUs (Intel Xeon).", "melt and quench of the insulator on the channel with PET-MAD, 10 runs (276 atoms): 730 to 1,356 s each on 16 vCPUs (AMD EPYC, Intel Xeon).", "r²SCAN relaxation of the stack in the DFT code, 10 runs (372 atoms): 285 to 826 s each on 16 vCPUs (AMD EPYC, Intel Xeon)."]}